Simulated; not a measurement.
{"series": "Co(CH3C(O)CHC(CH2)O)*, on the clean faces of conductors", "what_changes": "the face", "about": "These values are gathered from the members' own records, and the series may have further members that aren't given here. A pair of members is compared in the methods that have both. The methods disagree on it if two put it in opposite orders, each by more than any stated margin, and it's otherwise too close to tell if one is within that margin. Signs are counted likewise. A percentage is null where the mean size is within the margin. Agreement between methods doesn't show that they're right.", "quantities": [{"quantity": "the energy of Co(solid) + 5 CH4(g) + 2 H2O(g) → Co(CH3C(O)CHC(CH2)O)* + 9 H2(g), in eV", "methods_and_checks": ["Plane-wave PAW DFT. rev-vdW-DF2 made the structures and vibrations, from starts that learned potentials proposed, and r²SCAN+rVV10, optB88-vdW and RPBE are single points on those structures. optB88-vdW is close kin to rev-vdW-DF2, so their agreement shows little, and RPBE has no dispersion, so it binds large fragments too weakly. A star marks what is adsorbed. Each fragment is alone in its cell on a clean face, where a film that grows is crowded and rough. Energies are electronic, with no zero-point energy unless they say so. Against 9 binding energies of H, O and small molecules on Ru, Rh and Ir, derived from measurements, the mean absolute error was 0.33 eV (29% of the mean size) in rev-vdW-DF2, 0.49 (43%) in r²SCAN+rVV10, 0.33 (29%) in optB88-vdW and 0.29 (25%) in RPBE. In rev-vdW-DF2, all of them were too strong. RPBE's error is mostly that of NH₃ and two alkanes, which it binds too weakly or not at all. In rev-vdW-DF2, 7 differences between them of over 0.2 eV (0.61 on average) were 25% off, and 100% had the right sign. So rev-vdW-DF2 missed our pass mark (0.2 eV and 25%, with differences under 50% off and 85% right in sign). Trends between faces are barely tested. No measured case had a halogen, a precursor or a large ligand, or was on Mo or a compound. In all 26 whole reactions that were checked against tabulated enthalpies (of metal halides, carbonyls and RuO₄), all four methods put the way from the gaseous precursor to the film too far uphill, by a mean 1.6 to 1.9 eV a molecule (47% to 57% of the mean size). Their spread doesn't show this error, and how it's shared among the steps is unknown."], "members": [{"member": "Co(0001)", "rev-vdW-DF2": 5.09, "r²SCAN+rVV10": 5.52, "optB88-vdW": 5.05, "RPBE": 7.87}, {"member": "CoAl(110)", "note": "It has a moment, but r²SCAN+rVV10 would make the whole slab a magnet. So that method ran without spin, and its energy includes rev-vdW-DF2's change with spin, of -0.45 eV. The solid metal has r²SCAN+rVV10's own change with spin, which is larger than rev-vdW-DF2's. So no energy against it is given in that method where the surface takes rev-vdW-DF2's.", "rev-vdW-DF2": 4.85, "optB88-vdW": 4.66, "RPBE": 6.66}, {"member": "CoSi(100)", "note": "It has a moment, but r²SCAN+rVV10 would make the whole slab a magnet. So that method ran without spin, and its energy includes rev-vdW-DF2's change with spin, of -0.02 eV.", "rev-vdW-DF2": 4.64, "r²SCAN+rVV10": 5.31, "optB88-vdW": 4.44, "RPBE": 6.72}, {"member": "CoSi₂(111)", "rev-vdW-DF2": 4.36, "r²SCAN+rVV10": 4.8, "optB88-vdW": 4.21, "RPBE": 6.24}], "agreement": {"margin": 0.05, "all methods but RPBE": {"on_each_member's_sign": {"agree": 4, "disagree": 0}, "on_each_pair's_order": {"agree": 6, "disagree": 0}}, "all methods": {"on_each_member's_sign": {"agree": 4, "disagree": 0}, "on_each_pair's_order": {"agree": 5, "disagree": 1}}, "optB88-vdW against rev-vdW-DF2": {"on_each_member's_sign": {"agree": 4, "disagree": 0}, "on_each_pair's_order": {"agree": 6, "disagree": 0}, "mean_difference": -0.145, "mean_absolute_difference_as_percent_of_the_mean_size": 3.1, "mean_absolute_difference_in_changes_between_members_as_percent_of_their_mean_size": 21.7}, "r²SCAN+rVV10 against rev-vdW-DF2": {"on_each_member's_sign": {"agree": 3, "disagree": 0}, "on_each_pair's_order": {"agree": 3, "disagree": 0}, "mean_difference": 0.513, "mean_absolute_difference_as_percent_of_the_mean_size": 10.9, "mean_absolute_difference_in_changes_between_members_as_percent_of_their_mean_size": 32.9}, "RPBE against rev-vdW-DF2": {"on_each_member's_sign": {"agree": 4, "disagree": 0}, "on_each_pair's_order": {"agree": 5, "disagree": 1}, "mean_difference": 2.14, "mean_absolute_difference_as_percent_of_the_mean_size": 45.1, "mean_absolute_difference_in_changes_between_members_as_percent_of_their_mean_size": 129.6}}}]}